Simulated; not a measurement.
{"material": "amorphous La₃₆Si₃₆B₂₈ oxynitride with 27% N", "family": "silicate glasses and oxynitrides", "design": {"base": "Si", "second": "B", "second_percent": 28, "third": "La", "third_percent": 36, "fourth": null, "fourth_percent": 0, "nitrogen": 27}, "nominal_atomic_percent": {"B": 11.29, "La": 14.52, "N": 16.11, "O": 43.57, "Si": 14.52}, "method": "One cell of this glass, which learned potentials quenched from the melt and DFT then relaxed. One cell's values scatter about the glass's. Springs kept the hot anions from pairing. So fast a quench leaves more disorder than a real glass has, and the composition may really crystallise or unmix. VASP then calculated the cells in r²SCAN+rVV10 at one k-point, without spin. A cell counts as relaxed if no force is over 0.15 eV/Å. A learned potential proposes how the ions follow a strain or a field, and directions in which it slides are pinned. That can leave one cell's modulus a fifth too high. The moduli are Voigt's averages, an upper bound. Neighbours are counted within 1.32 times the cation's usual distance to its three nearest anions, and their means are over the cations. The mean bond length averages each kind of bond's median. The formation energy is from the elements' crystals and molecules, whose runs had their own cutoff and k-meshes, with no correction. The electrons' responses are plain r²SCAN's. The spectrum is of independent electrons on a finer mesh, with the empty bands raised by HSE06's shift. Tauc's line is fitted where α is 30,000 to 200,000 per cm, and no gap is given where it ends well below the cells' lowest transitions. The index is at 633 nm, from ε∞ in a finite field, with that spectrum's dispersion.", "check_against_measurements": {"summary": "Against measurements on dense films and bulk glasses of oxides and oxynitrides, this method's mean error, and its root-mean-square error in a change, were: density 1% low and 5% (45 cases); Young's modulus 18% low and 21% (29 cases); index 1% high and 3% (34 cases); dielectric constant κ 3% low and 37% (76 cases); Tauc gap 13% low and 23% (31 cases, and 1 with no value). Over amorphous materials of all sorts, they were 1% high and 2% for 50 bond lengths, and 1% high and 13% for 53 coordination numbers. No formation energy or thermal conductivity was compared.", "properties": {"density": {"bar": "met", "least_change_taken_as_resolved": "12%"}, "Young's modulus": {"bar": "missed, with an error in a change of 21% (23% among films), against a bar of 11% and 64% for predicting no change", "least_change_taken_as_resolved": "26%"}, "refractive index": {"bar": "missed, with an error in a change of 4.1% among films, against a bar of 3.5% and 19% for predicting no change", "least_change_taken_as_resolved": "7%"}, "dielectric constant κ": {"bar": "missed, with an error in a change of 37% (45% among films), against a bar of 15% and 90% for predicting no change", "least_change_taken_as_resolved": "57%"}, "Tauc gap": {"bar": "missed, with an error in a change of 23%, against a bar of 9% and 39% for predicting no change", "least_change_taken_as_resolved": "26%"}, "mean bond length": {"bar": "missed, with an error in a change of 2.7% among films, against a bar of 2% and 22% for predicting no change", "least_change_taken_as_resolved": "4%"}, "mean coordination number": {"bar": "missed, with an error in a change of 13% (15% among films), against a bar of 10% and 69% for predicting no change", "least_change_taken_as_resolved": "17%"}}}, "atoms_in_the_cell": {"B": 12, "La": 15, "N": 17, "O": 45, "Si": 15}, "density_g_per_cm3": 4.305, "youngs_modulus_gpa": 88.726, "mean_coordination": 4.905, "mean_bond_length_angstrom": 2.077, "formation_energy_ev_per_atom": -2.663, "bulk_modulus_gpa": 75.583, "shear_modulus_gpa": 34.012, "failures": [], "structure_from_the_learned_potential": {"cubic_cell_side_angstrom": 11.134, "positions_angstrom": {"B": [[6.399, 7.603, 3.479], [1.69, 1.38, 9.57], [8.432, 6.923, 4.194], [5.105, 3.949, 6.873], [8.52, 8.407, 6.221], [5.047, 7.578, 1.605], [10.095, 1.287, 9.649], [6.327, 10.103, 2.857], [10.146, 3.173, 6.118], [7.74, 1.054, 3.981], [5.406, 1.165, 4.209], [5.684, 7.467, 10.346]], "La": [[0.11, 6.237, 5.149], [10.113, 10.206, 4.469], [0.327, 10.638, 7.934], [4.581, 1.183, 8.787], [5.273, 9.571, 6.014], [1.391, 6.43, 10.072], [7.599, 9.766, 8.988], [7.031, 4.157, 4.427], [9.879, 2.061, 1.64], [6.012, 1.78, 1.332], [7.977, 1.83, 7.368], [6.986, 5.942, 8.091], [1.794, 3.469, 7.435], [8.51, 6.139, 0.798], [2.34, 0.25, 4.213]], "N": [[4.95, 5.372, 6.752], [6.505, 0.342, 3.569], [2.005, 5.552, 1.216], [3.833, 7.475, 2.326], [9.091, 7.899, 4.961], [6.612, 2.532, 9.452], [2.432, 2.82, 4.341], [5.315, 2.578, 3.876], [9.455, 2.507, 10.134], [2.763, 1.76, 10.416], [0.325, 1.081, 9.834], [10.446, 4.649, 0.553], [5.199, 8.213, 0.327], [3.725, 2.427, 1.814], [1.63, 9.423, 2.776], [9.432, 9.15, 7.08], [11.008, 8.515, 9.244]], "O": [[8.447, 0.635, 5.058], [11.131, 1.754, 3.744], [10.437, 7.371, 0.485], [3.124, 9.997, 0.453], [9.048, 9.483, 11.124], [2.084, 1.206, 8.185], [10.411, 2.187, 6.978], [7.483, 9.643, 2.106], [8.619, 4.705, 9.741], [10.499, 6.582, 7.307], [6.413, 6.344, 10.414], [6.437, 3.547, 6.61], [6.128, 8.894, 3.802], [9.836, 10.819, 2.213], [0.361, 4.371, 3.098], [9.302, 0.361, 8.938], [1.997, 6.833, 3.681], [8.066, 0.695, 0.692], [0.256, 4.388, 9.108], [8.987, 6.029, 3.341], [3.396, 9.056, 4.659], [1.095, 2.933, 1.151], [7.234, 8.16, 6.697], [6.992, 6.741, 4.371], [5.508, 10.828, 10.611], [0.783, 10.613, 5.66], [2.153, 5.629, 6.152], [7.629, 3.579, 0.763], [8.04, 2.223, 3.295], [5.446, 8.012, 9.046], [3.898, 4.843, 3.173], [3.664, 7.651, 7.186], [3.955, 10.008, 8.054], [6.523, 11.118, 7.531], [8.551, 7.465, 9.005], [0.164, 3.779, 5.494], [4.171, 3.038, 7.27], [2.864, 5.428, 8.544], [2.83, 8.099, 9.691], [1.686, 0.622, 1.632], [6.209, 7.064, 2.21], [4.555, 0.522, 5.055], [0.533, 9.766, 0.296], [5.131, 10.289, 2.031], [8.945, 3.734, 5.857]], "Si": [[4.719, 9.868, 0.492], [0.821, 3.091, 4.082], [10.196, 4.065, 10.102], [3.418, 6.011, 7.111], [1.731, 10.153, 1.279], [2.415, 1.96, 0.901], [8.598, 10.435, 1.259], [10.553, 8.772, 10.847], [0.738, 4.508, 1.463], [7.833, 3.204, 10.298], [2.941, 6.004, 2.523], [3.766, 3.174, 3.342], [2.738, 8.336, 3.391], [3.849, 8.503, 8.58], [9.917, 7.841, 8.142]]}}, "structure_relaxed_by_dft": {"cubic_cell_side_angstrom": 11.149, "positions_angstrom": {"B": [[6.398, 7.59, 3.485], [1.703, 1.389, 9.602], [8.443, 6.92, 4.196], [5.116, 3.939, 6.891], [8.531, 8.433, 6.208], [5.062, 7.587, 1.614], [10.122, 1.286, 9.672], [6.32, 10.127, 2.869], [10.154, 3.181, 6.129], [7.755, 1.053, 3.983], [5.414, 1.184, 4.207], [5.698, 7.506, 10.386]], "La": [[0.106, 6.233, 5.129], [10.137, 10.229, 4.486], [0.365, 10.645, 7.959], [4.585, 1.179, 8.8], [5.294, 9.612, 5.997], [1.402, 6.447, 10.073], [7.619, 9.783, 8.998], [7.05, 4.163, 4.452], [9.916, 2.065, 1.644], [6.02, 1.774, 1.322], [7.996, 1.834, 7.41], [6.974, 5.972, 8.1], [1.799, 3.48, 7.445], [8.506, 6.138, 0.796], [2.352, 0.253, 4.186]], "N": [[4.965, 5.361, 6.76], [6.51, 0.347, 3.575], [2.006, 5.574, 1.205], [3.845, 7.481, 2.335], [9.107, 7.908, 4.947], [6.6, 2.53, 9.495], [2.44, 2.825, 4.391], [5.334, 2.599, 3.891], [9.464, 2.517, 10.116], [2.788, 1.733, 10.454], [0.339, 1.103, 9.857], [10.462, 4.63, 0.557], [5.219, 8.248, 0.349], [3.714, 2.362, 1.878], [1.619, 9.432, 2.784], [9.449, 9.172, 7.072], [11.004, 8.517, 9.257]], "O": [[8.453, 0.627, 5.07], [0.007, 1.752, 3.746], [10.45, 7.359, 0.488], [3.105, 10.005, 0.47], [9.04, 9.462, 0.007], [2.089, 1.24, 8.204], [10.418, 2.197, 7.001], [7.462, 9.675, 2.088], [8.621, 4.717, 9.764], [10.539, 6.615, 7.274], [6.432, 6.377, 10.446], [6.452, 3.532, 6.639], [6.14, 8.888, 3.8], [9.841, 10.822, 2.224], [0.375, 4.357, 3.093], [9.334, 0.341, 8.971], [1.982, 6.849, 3.673], [8.099, 0.703, 0.672], [0.246, 4.421, 9.113], [8.983, 6.006, 3.345], [3.41, 9.067, 4.659], [1.119, 2.943, 1.137], [7.23, 8.21, 6.673], [6.994, 6.725, 4.385], [5.492, 10.858, 10.642], [0.798, 10.657, 5.686], [2.171, 5.647, 6.133], [7.654, 3.586, 0.777], [8.059, 2.221, 3.292], [5.452, 8.038, 9.075], [3.886, 4.837, 3.17], [3.711, 7.661, 7.183], [3.973, 10.029, 8.044], [6.545, 11.143, 7.546], [8.562, 7.464, 8.977], [0.157, 3.778, 5.498], [4.164, 3.037, 7.284], [2.868, 5.446, 8.533], [2.827, 8.132, 9.676], [1.641, 0.617, 1.625], [6.223, 7.045, 2.214], [4.547, 0.527, 5.036], [0.51, 9.764, 0.295], [5.109, 10.321, 2.057], [8.95, 3.752, 5.871]], "Si": [[4.705, 9.891, 0.513], [0.832, 3.09, 4.099], [10.206, 4.076, 10.115], [3.435, 6.023, 7.096], [1.703, 10.157, 1.285], [2.419, 1.939, 0.921], [8.602, 10.449, 1.26], [10.548, 8.762, 10.859], [0.75, 4.515, 1.452], [7.84, 3.208, 10.32], [2.942, 6.013, 2.522], [3.77, 3.17, 3.378], [2.742, 8.346, 3.389], [3.873, 8.522, 8.577], [9.938, 7.86, 8.123]]}}, "run_times": ["melt and quench on the learned potential PET-MAD-S 1.6 (with VASP's single points, to correct its pressure), 6 runs (99 to 104 atoms): 6,737 to 10,168 s each on 4 vCPUs (AMD EPYC).", "r²SCAN+rVV10 relaxation in VASP, 6 runs (99 to 104 atoms): 853 to 2,289 s each on 16 vCPUs (AMD EPYC, Intel Xeon).", "r²SCAN response to a field in VASP, 4 runs (99 to 104 atoms): 2,055 to 4,153 s each on 16 vCPUs (AMD EPYC).", "r²SCAN+rVV10 force constants in VASP, 4 runs (99 to 104 atoms): 602 to 1,237 s each on 16 vCPUs (AMD EPYC, Intel Xeon).", "r²SCAN+rVV10 elastic constants in VASP, 6 runs (99 to 104 atoms): 1,343 to 2,002 s each on 16 vCPUs (AMD EPYC, Intel Xeon).", "HSE06 levels in VASP, 4 runs (99 to 104 atoms): 208 to 329 s each on 16 vCPUs (AMD EPYC, Intel Xeon).", "r²SCAN optical spectrum in VASP, 4 runs (99 to 104 atoms): 858 to 1,428 s each on 16 vCPUs (AMD EPYC).", "r²SCAN response to a field in VASP (again, by damped steps, as the Born charges had missed their sum rule) (104 atoms): 3,001 s on 16 vCPUs (AMD EPYC)."]}